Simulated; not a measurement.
{"series": "ZrF3* → ZrF2* + F*, on the clean faces of conductors", "what_changes": "the face", "about": "These values are gathered from the members' own records, and the series may have further members that aren't given here. A pair of members is compared in the methods that have both. The methods disagree on it if two put it in opposite orders, each by more than any stated margin, and it's otherwise too close to tell if one is within that margin. Signs are counted likewise. A percentage is null where the mean size is within the margin. Agreement between methods doesn't show that they're right.", "quantities": [{"quantity": "the reaction's energy, in eV", "methods_and_checks": ["Plane-wave PAW DFT. rev-vdW-DF2 made the structures and vibrations, from starts that learned potentials proposed, and r²SCAN+rVV10, optB88-vdW and RPBE are single points on those structures. optB88-vdW is close kin to rev-vdW-DF2, so their agreement shows little, and RPBE has no dispersion, so it binds large fragments too weakly. A star marks what is adsorbed. Each fragment is alone in its cell on a clean face, where a film that grows is crowded and rough. Energies are electronic, with no zero-point energy unless they say so. Against 9 binding energies of H, O and small molecules on Ru, Rh and Ir, derived from measurements, the mean absolute error was 0.33 eV (29% of the mean size) in rev-vdW-DF2, 0.49 (43%) in r²SCAN+rVV10, 0.33 (29%) in optB88-vdW and 0.29 (25%) in RPBE. In rev-vdW-DF2, all of them were too strong. RPBE's error is mostly that of NH₃ and two alkanes, which it binds too weakly or not at all. In rev-vdW-DF2, 7 differences between them of over 0.2 eV (0.61 on average) were 25% off, and 100% had the right sign. So rev-vdW-DF2 missed our pass mark (0.2 eV and 25%, with differences under 50% off and 85% right in sign). Trends between faces are barely tested. No measured case had a halogen, a precursor or a large ligand, or was on Mo or a compound. In all 26 whole reactions that were checked against tabulated enthalpies (of metal halides, carbonyls and RuO₄), all four methods put the way from the gaseous precursor to the film too far uphill, by a mean 1.6 to 1.9 eV a molecule (47% to 57% of the mean size). Their spread doesn't show this error, and how it's shared among the steps is unknown."], "members": [{"member": "D0₂₃-ZrAl₃(110)", "rev-vdW-DF2": -0.03, "r²SCAN+rVV10": 0.0, "optB88-vdW": 0.0, "RPBE": -0.06}, {"member": "ZrSi₂(021)", "rev-vdW-DF2": 0.29, "r²SCAN+rVV10": 0.25, "optB88-vdW": 0.35, "RPBE": 0.26}], "agreement": {"margin": 0.05, "all methods but RPBE": {"on_each_member's_sign": {"agree": 1, "disagree": 0, "too_close_to_tell": 1}, "on_each_pair's_order": {"agree": 1, "disagree": 0}}, "all methods": {"on_each_member's_sign": {"agree": 1, "disagree": 0, "too_close_to_tell": 1}, "on_each_pair's_order": {"agree": 1, "disagree": 0}}, "r²SCAN+rVV10 against rev-vdW-DF2": {"on_each_member's_sign": {"agree": 1, "disagree": 0, "too_close_to_tell": 1}, "on_each_pair's_order": {"agree": 1, "disagree": 0}, "mean_difference": -0.005, "mean_absolute_difference_as_percent_of_the_mean_size": 21.9, "mean_absolute_difference_in_changes_between_members_as_percent_of_their_mean_size": 21.9}, "optB88-vdW against rev-vdW-DF2": {"on_each_member's_sign": {"agree": 1, "disagree": 0, "too_close_to_tell": 1}, "on_each_pair's_order": {"agree": 1, "disagree": 0}, "mean_difference": 0.045, "mean_absolute_difference_as_percent_of_the_mean_size": 28.1, "mean_absolute_difference_in_changes_between_members_as_percent_of_their_mean_size": 9.4}, "RPBE against rev-vdW-DF2": {"on_each_member's_sign": {"agree": 1, "disagree": 0, "too_close_to_tell": 1}, "on_each_pair's_order": {"agree": 1, "disagree": 0}, "mean_difference": -0.03, "mean_absolute_difference_as_percent_of_the_mean_size": 18.7, "mean_absolute_difference_in_changes_between_members_as_percent_of_their_mean_size": 0.0}}}, {"quantity": "the barrier, as the rise from the reactants to the highest of them, the top and the products, in eV", "methods_and_checks": ["Plane-wave PAW DFT. rev-vdW-DF2 made the structures and vibrations, from starts that learned potentials proposed, and r²SCAN+rVV10, optB88-vdW and RPBE are single points on those structures. optB88-vdW is close kin to rev-vdW-DF2, so their agreement shows little, and RPBE has no dispersion, so it binds large fragments too weakly. A star marks what is adsorbed. Each fragment is alone in its cell on a clean face, where a film that grows is crowded and rough. Energies are electronic, with no zero-point energy unless they say so. Against 15 barriers of small molecules on Ru, Rh, Ir and NiAl, derived from measurements (three are those of functionals that match molecular beams, one of them RPBE), the mean absolute error was 0.41 eV (46% of the mean size) in rev-vdW-DF2, 0.50 (55%) in r²SCAN+rVV10, 0.35 (39%) in optB88-vdW and 0.16 (18%) in RPBE. On average rev-vdW-DF2 put the 7 from the gas 0.56 eV (77%) too low, the 5 splittings on the surface 0.29 eV (31%) too low and the 3 recombinations 0.28 eV (22%) too high. In rev-vdW-DF2, 29 differences between them of over 0.2 eV (0.87 on average) were 58% off, and 86% had the right sign. So rev-vdW-DF2 missed our pass mark (0.2 eV and 25%, with differences under 50% off and 85% right in sign). RPBE met it. Trends between faces are barely tested. No measured case had a halogen, a precursor or a large ligand, or was on Mo or a silicide. In all 26 whole reactions that were checked against tabulated enthalpies (of metal halides, carbonyls and RuO₄), all four methods put the way from the gaseous precursor to the film too far uphill, by a mean 1.6 to 1.9 eV a molecule (47% to 57% of the mean size). Their spread doesn't show this error, and how it's shared among the steps is unknown."], "members": [{"member": "D0₂₃-ZrAl₃(110)", "rev-vdW-DF2": 0.7, "r²SCAN+rVV10": 0.81, "optB88-vdW": 0.69, "RPBE": 0.63}, {"member": "ZrSi₂(021)", "rev-vdW-DF2": 0.96, "r²SCAN+rVV10": 1.03, "optB88-vdW": 0.97, "RPBE": 0.88}], "agreement": {"margin": 0.05, "all methods but RPBE": {"on_each_member's_sign": {"agree": 2, "disagree": 0}, "on_each_pair's_order": {"agree": 1, "disagree": 0}}, "all methods": {"on_each_member's_sign": {"agree": 2, "disagree": 0}, "on_each_pair's_order": {"agree": 1, "disagree": 0}}, "r²SCAN+rVV10 against rev-vdW-DF2": {"on_each_member's_sign": {"agree": 2, "disagree": 0}, "on_each_pair's_order": {"agree": 1, "disagree": 0}, "mean_difference": 0.09, "mean_absolute_difference_as_percent_of_the_mean_size": 10.8, "mean_absolute_difference_in_changes_between_members_as_percent_of_their_mean_size": 15.4}, "optB88-vdW against rev-vdW-DF2": {"on_each_member's_sign": {"agree": 2, "disagree": 0}, "on_each_pair's_order": {"agree": 1, "disagree": 0}, "mean_difference": 0.0, "mean_absolute_difference_as_percent_of_the_mean_size": 1.2, "mean_absolute_difference_in_changes_between_members_as_percent_of_their_mean_size": 7.7}, "RPBE against rev-vdW-DF2": {"on_each_member's_sign": {"agree": 2, "disagree": 0}, "on_each_pair's_order": {"agree": 1, "disagree": 0}, "mean_difference": -0.075, "mean_absolute_difference_as_percent_of_the_mean_size": 9.0, "mean_absolute_difference_in_changes_between_members_as_percent_of_their_mean_size": 3.8}}}]}